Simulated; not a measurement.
{"formula": "TmCo2Ge2", "space_group": "I4/mmm", "property": "plasma frequency and Fermi velocity", "method": {"name": "r²SCAN", "program": "Our DFT code and BoltzTraP2 26.3.1", "known_error": "In our tests on 28 metals, its plasma frequencies missed the measured ones by 13% in the median and were mostly too high, most of all in the magnets Fe and FeSn, at 1.7 and 2.6 times the measured."}, "notes": ["BoltzTraP2 interpolated the bands from 845 irreducible k-points. The sums over the Fermi surface are at 300 K, without spin–orbit coupling. The plasma frequency is Drude's, unscreened. All electrons are taken to have one mean free path λ, which isn't calculated. Correlations that make electrons heavier are left out.", "These are the figures of the magnetic order that is given, and can change much with that order.", "The remaining notes are on the crystal's structure and ground state.", "Tm is calculated as trivalent, with its 4f electrons held in the core, so their moment and levels are left out. Its PAW file is pslibrary's, regenerated with an added f projector that was set by agreement with VASP."], "caution": "The crystal's structure or ground state is in some doubt; see the notes after the results.", "structure": {"cell": {"a": 3.911, "c": 10.004}, "sites": [["Tm", "2a", 0, 0, 0], ["Co", "4d", 0, 0.5, 0.25], ["Ge", "4e", 0, 0, 0.374]], "relaxed_in": "r²SCAN", "starting_structure": "a calculated one from the Materials Project"}, "values": {"plasma_frequency_eV": 3.16, "rms_fermi_velocity_1e5_m_per_s": 4.15, "resistivity_times_mean_free_path_1e-16_ohm_m2": 21.6, "lowest_plasma_frequency_eV": 3.08, "highest_plasma_frequency_eV": 3.2, "resistivity_times_mean_free_path_along_best_axis_1e-16_ohm_m2": 20.4, "resistivity_times_mean_free_path_along_worst_axis_1e-16_ohm_m2": 24.4}, "ground_state": {"method": "r²SCAN", "program": "our DFT code", "energy_above_hull_meV_per_atom": 0, "magnetic_order_without_4f_moments": "antiferromagnetic"}, "notes_on_the_results": {"notes": ["The plasma frequency is 3.20 eV in the ab plane and 3.08 along c, with a root mean square of 3.16. On their own k-mesh, these sums have 0.34 states per eV and atom at the Fermi level.", "The resistivity times λ is 20.4 × 10⁻¹⁶ Ω m² in the ab plane and 24.4 along c, with a harmonic mean of 21.6.", "The remaining notes are on the crystal's structure and ground state.", "DFT often gives a metal weak moments, outside its 4f shells, that the real one lacks, so this one's may not be real."]}, "run_times": {"this_property": ["Our DFT code, r²SCAN single point with band energies, 8 runs (10 atoms, 600 k-points, spin-polarised): from 15 s (bands at 60 k-points) to 34 s (bands at 320 k-points) on 16 vCPUs (AMD EPYC), summing to 3.6 min.", "BoltzTraP2, band interpolation and Boltzmann transport, 4 runs (10 atoms, 14 bands): from 4 s (140 irreducible k-points) to 10 s (845 irreducible k-points) on 4 vCPUs (Intel Xeon), summing to 25 s.", "Together these used 60 vCPU-minutes."]}}